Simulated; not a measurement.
{"formula": "Sr3WN4", "space_group": "Pmn2_1", "property": "point defect", "of": {"defect": "interstitial H"}, "method": {"name": "HSE06 supercell at one k-point, with the atoms held where r²SCAN left them after a search in PBEsol, and corrected for its size", "program": "VASP 6.6.1, with our DFT code for the band gap and the permittivities, and pydefect 0.10.1 for the correction", "known_error": "Hydrogen's levels were 0.09 eV from measured ones on average in eight semiconductors, though in wide gaps it came out deep where a shallow state is also seen."}, "notes": ["Charges from +1 to −1 were calculated, in a supercell of 64 atoms whose images lie 11.4 Å apart. There, at one mean-value k-point, away from Γ, VASP relaxed eleven defect structures with PBEsol, and then, with r²SCAN, the best at each charge that the defect held. A relaxation stops, often at its first step in the second functional, once it is predicted to gain under 4 meV more in the first or 8 meV in the second, and that gain is counted. One that runs out of steps may have up to 50 meV left. The size correction (after Kumagai and Oba) uses a static permittivity of 8.9 to 11.7 by axis.", "VASP then ran HSE06 on three of the defect's structures and on the perfect cell, with the atoms held. Those are the states that were stable in r²SCAN or might become so, and the hybrid hasn't tested any other charge. The valence-band top is the perfect cell's highest level, moved by r²SCAN's step from its k-point to the true top, and the gap of 3.1 eV is HSE06's by our DFT code. These values leave out spin–orbit coupling, which hardly changes the ground state's gap.", "Only its likeliest places were calculated, so a lower one may have been missed. Only the nearest neighbours are listed, so longer bonds may be left out.", "The remaining notes are on the crystal's structure and ground state.", "The gap in r²SCAN is typically 20 to 30% too narrow, by our tests."], "caution": "Some of these results are doubtful; see the notes after them.", "structure": {"cell": {"a": 7.922, "b": 6.885, "c": 5.69}, "sites": [["Sr", "2a", 0, 0.1437, 0], ["Sr", "4b", 0.2433, 0.3255, 0.4989], ["W", "2a", 0, 0.821, 0.4662], ["N", "2a", 0, 0.0878, 0.5459], ["N", "2a", 0, 0.8161, 0.142], ["N", "4b", 0.2023, 0.692, 0.5525]], "relaxed_in": "r²SCAN", "starting_structure": "a calculated one from the Open Quantum Materials Database"}, "values": {"host_band_gap_eV": 3.13, "stable_charges": [1, -1], "transition_levels": [{"charges": "+1/-1", "above_valence_band_eV": 1.76, "below_conduction_band_eV": 1.37}]}, "ground_state": {"method": "r²SCAN", "program": "our DFT code", "energy_above_hull_meV_per_atom": 49, "magnetic_order": "none"}, "notes_on_the_results": {"notes": ["As the Fermi level rises through the gap, the defect's charge goes from +1 to −1. (+1/−1) lies 1.76 eV above the valence-band top and 1.37 eV below the conduction-band bottom. It takes more than one electron at once (negative U), and there the charge 0 lies 1.14 eV higher.", "Counting from the valence-band top, the study from r²SCAN's energies, in the same gap, has (+1/−1) at 1.67 eV.", "At a charge of +1, it has 1 N at 1.05 Å. At a charge of −1, it has 5 Sr at 2.35 to 2.62 Å.", "HSE06 often makes so wide a gap too narrow, by a few tenths of an eV or, in the widest, by over 2 eV, so levels may lie further from one edge or both than is given, and one just inside the true gap may be missed.", "The remaining notes are on the crystal's structure and ground state.", "The crystal lies 49 meV per atom above another structure of this formula, one built by analogy with a form of Sr₃MoN₄, in space group C2/c."]}, "run_times": {"this_property": ["Our DFT code, r²SCAN single point (16 atoms, 36 k-points): 10 s on 4 vCPUs (AMD EPYC).", "Our DFT code, HSE06 single point with band energies (16 atoms, 36 k-points, bands at 1 k-point): 65 s on 16 vCPUs (AMD EPYC).", "Our DFT code, r²SCAN single point with band energies (16 atoms, 90 k-points, bands at 4 k-points): 20 s on 4 vCPUs (AMD EPYC).", "Our DFT code, r²SCAN DFPT Γ-point phonons, permittivity and Born charges with their ground state (16 atoms, 48 k-points, further k-points of its own for the field's response): 57 s on 16 vCPUs (AMD EPYC).", "pydefect, finite-size charge corrections, 16 runs: 2 to 3 s each on 4 vCPUs (AMD EPYC), summing to 39 s.", "Its runs, timed or not, include those on the perfect crystal, and the semilocal search for the defect's structures."]}}